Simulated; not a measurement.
{"formula": "GaSb", "space_group": "F-43m", "property": "an insulator's band gap by Slater's half-occupation idea, a semilocal stand-in for GW", "method": {"name": "the DFT-1/2 method, starting from the crystal as relaxed in r²SCAN+rVV10", "program": "VASP 6.6.1; Quantum ESPRESSO 7.5 for the free atoms' tabulated potentials", "run_in": "PBEsol-1/2", "in_general": "Ferreira, Marques and Teles's method (2008) adds to PBEsol the change in an atom's potential on losing half an electron, cut off to give the widest gap. It is self-consistent, without spin–orbit coupling. Against Tran and Blaha's measured gaps (2017), ours average 0.3 eV too wide for 32 semiconductors (at worst 1.0), and too narrow for five wide-gap oxides (0.5), seven wide-gap halides (1.0), and copper(I) oxide and halides (0.9). Quantum ESPRESSO's atomic code gives that change in the potential, and VASP the levels. Our own scripts trim the change, add it to the PAW data, choose the shells and radii, and find the band edges.", "caveats": ["Its base functional and its rule for d shells were kept here partly because the alternatives overshot measured gaps further, and this crystal may have been among those compared."]}, "values": {"band_gap_in_PBEsol-1/2_in_eV": 0.84, "excess_of_the_least_direct_gap_over_the_band_gap_in_PBEsol-1/2_in_eV": 0}, "structure": {"cell": {"a": 6.104}, "sites": [["Ga", "4a", 0, 0, 0], ["Sb", "4c", 0.25, 0.25, 0.25]], "relaxed_in": "r²SCAN+rVV10", "starting_structure": "a calculated one from the Materials Project"}, "notes_on_the_results": {"notes": ["Band gap in PBEsol-1/2, by VASP, on the structure that r²SCAN+rVV10 gave: 0.84 eV, direct, at Γ.", "In plain PBEsol, the valence top's projection on the atoms' orbitals is 72% Sb p and 19% Ga p. Half an electron was taken from Sb 5p.", "The radius was scanned on a coarser k-mesh, where plain PBEsol gives no gap. With Sb 5p's potential cut off at 1.91, 2.23 and 2.61 Å, the gap is 0.62, 0.83 and 0.59 eV, so 2.22 Å was taken, at the peak of a curve through those.", "With the correction, the projection is 77% Sb p and 14% Ga p at the valence top, and 58% Ga s and 41% Sb s at the conduction bottom.", "Band gap in r²SCAN+rVV10 itself, by our DFT code in the ground state: 0.51 eV, direct, at Γ."]}, "run_times": {"this_calculation": ["VASP, PBEsol-1/2 ground state and band-edge search, with the coarser runs that choose the correction (2 atoms, 7×7×7 k-mesh): 48 s on 16 vCPUs (AMD EPYC)."]}}